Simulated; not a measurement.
{"formula": "TlPb2Cl5", "space_group": "P2_1/c", "property": "infrared spectrum", "method": {"name": "r²SCAN+rVV10, from the harmonic vibrations at Γ and the Born charges, with the response to a field in r²SCAN", "program": "dft", "known_error": "In our tests of r²SCAN on 200 measured infrared and Raman lines of 41 crystals, half of the frequencies were within 1.6% and nine in ten within 7%, soft ones worst, but no intensity was compared with a measurement."}, "notes": ["By symmetry, the optical modes are 24Ag + 24Bg, seen in Raman spectra alone; and 23Au + 22Bu, seen in infrared spectra alone.", "The lines are at their harmonic, transverse frequencies. Stability away from Γ wasn't calculated. Intensities are areas, averaged over directions and for a mole of the formula as it's written. A relative one has the largest as 100, and is null where symmetry forbids the line. Brackets give the direction of the field that is absorbed. Only the main shares of the kinetic energy are given.", "The values leave out spin–orbit coupling.", "The remaining notes are on the crystal's structure and ground state.", "Without spin–orbit coupling, the gap in r²SCAN+rVV10 of a halide of Tl or Pb is typically about 10% too narrow.", "With spin–orbit coupling a gap in r²SCAN+rVV10 is usually too narrow, so it needn't be nearer the real one than the gap without."], "caution": "The crystal's structure or ground state is in some doubt; see the notes after the results.", "structure": {"cell": {"a": 8.915, "b": 7.851, "c": 12.4, "beta": 90.19}, "sites": [["Tl", "4e", 0.0109, 0.0526, 0.1666], ["Pb", "4e", 0.2464, 0.569, 0.0069], ["Pb", "4e", 0.495, 0.5167, 0.3244], ["Cl", "4e", 0.0422, 0.1777, 0.4167], ["Cl", "4e", 0.2692, 0.6868, 0.7766], ["Cl", "4e", 0.2763, 0.1556, 0.6886], ["Cl", "4e", 0.2787, 0.5389, 0.5011], ["Cl", "4e", 0.4572, 0.167, 0.4041]], "relaxed_in": "r²SCAN+rVV10", "starting_structure": "a calculated one from the Materials Project"}, "values": {"infrared_active_lines": 45, "strongest_line_cm-1": 81, "its_intensity_km_per_mol": 318, "total_intensity_km_per_mol": 1864, "highest_polar_longitudinal_frequency_cm-1": 226, "lines": [{"frequency_cm-1": 27, "symmetry": "Bg", "relative_intensity": null, "raman_active": true, "kinetic_energy": "Tl 74%, Pb 21%"}, {"frequency_cm-1": 28, "symmetry": "Au (∥ b)", "relative_intensity": 1, "raman_active": false, "kinetic_energy": "Tl 80%"}, {"frequency_cm-1": 28, "symmetry": "Ag", "relative_intensity": null, "raman_active": true, "kinetic_energy": "Tl 90%"}, {"frequency_cm-1": 29, "symmetry": "Au (∥ b)", "relative_intensity": 0, "raman_active": false, "kinetic_energy": "Tl 60%, Pb 36%"}, {"frequency_cm-1": 30, "symmetry": "Ag", "relative_intensity": null, "raman_active": true, "kinetic_energy": "Pb 76%, Tl 21%"}, {"frequency_cm-1": 31, "symmetry": "Bu (⊥ b)", "relative_intensity": 2, "raman_active": false, "kinetic_energy": "Tl 66%, Pb 29%"}, {"frequency_cm-1": 32, "symmetry": "Bg", "relative_intensity": null, "raman_active": true, "kinetic_energy": "Tl 68%, Pb 26%"}, {"frequency_cm-1": 35, "symmetry": "Bu (⊥ b)", "relative_intensity": 2, "raman_active": false, "kinetic_energy": "Pb 55%, Tl 35%"}, {"frequency_cm-1": 36, "symmetry": "Au (∥ b)", "relative_intensity": 1, "raman_active": false, "kinetic_energy": "Pb 69%, Tl 25%"}, {"frequency_cm-1": 37, "symmetry": "Bg", "relative_intensity": null, "raman_active": true, "kinetic_energy": "Pb 82%"}, {"frequency_cm-1": 37, "symmetry": "Ag", "relative_intensity": null, "raman_active": true, "kinetic_energy": "Tl 74%, Pb 17%"}, {"frequency_cm-1": 38, "symmetry": "Au (∥ b)", "relative_intensity": 0, "raman_active": false, "kinetic_energy": "Pb 90%"}, {"frequency_cm-1": 39, "symmetry": "Bu (⊥ b)", "relative_intensity": 3, "raman_active": false, "kinetic_energy": "Tl 48%, Pb 46%"}, {"frequency_cm-1": 39, "symmetry": "Ag", "relative_intensity": null, "raman_active": true, "kinetic_energy": "Pb 74%, Tl 24%"}, {"frequency_cm-1": 41, "symmetry": "Ag", "relative_intensity": null, "raman_active": true, "kinetic_energy": "Tl 61%, Pb 37%"}, {"frequency_cm-1": 42, "symmetry": "Bg", "relative_intensity": null, "raman_active": true, "kinetic_energy": "Tl 64%, Pb 30%"}, {"frequency_cm-1": 44, "symmetry": "Au (∥ b)", "relative_intensity": 0, "raman_active": false, "kinetic_energy": "Pb 52%, Tl 44%"}, {"frequency_cm-1": 45, "symmetry": "Ag", "relative_intensity": null, "raman_active": true, "kinetic_energy": "Pb 90%"}, {"frequency_cm-1": 48, "symmetry": "Au (∥ b)", "relative_intensity": 7, "raman_active": false, "kinetic_energy": "Pb 59%, Tl 30%"}, {"frequency_cm-1": 49, "symmetry": "Bg", "relative_intensity": null, "raman_active": true, "kinetic_energy": "Pb 87%"}, {"frequency_cm-1": 53, "symmetry": "Ag", "relative_intensity": null, "raman_active": true, "kinetic_energy": "Pb 84%"}, {"frequency_cm-1": 54, "symmetry": "Bu (⊥ b)", "relative_intensity": 3, "raman_active": false, "kinetic_energy": "Tl 51%, Pb 45%"}, {"frequency_cm-1": 58, "symmetry": "Bg", "relative_intensity": null, "raman_active": true, "kinetic_energy": "Pb 50%, Tl 25%, Cl 24%"}, {"frequency_cm-1": 60, "symmetry": "Au (∥ b)", "relative_intensity": 17, "raman_active": false, "kinetic_energy": "Pb 63%, Cl 20%, Tl 18%"}, {"frequency_cm-1": 64, "symmetry": "Bu (⊥ b)", "relative_intensity": 33, "raman_active": false, "kinetic_energy": "Pb 75%, Cl 20%"}, {"frequency_cm-1": 65, "symmetry": "Bu (⊥ b)", "relative_intensity": 35, "raman_active": false, "kinetic_energy": "Pb 47%, Cl 29%, Tl 23%"}, {"frequency_cm-1": 66, "symmetry": "Bg", "relative_intensity": null, "raman_active": true, "kinetic_energy": "Pb 69%, Tl 21%"}, {"frequency_cm-1": 66, "symmetry": "Au (∥ b)", "relative_intensity": 0, "raman_active": false, "kinetic_energy": "Pb 75%, Cl 20%"}, {"frequency_cm-1": 67, "symmetry": "Ag", "relative_intensity": null, "raman_active": true, "kinetic_energy": "Cl 82%"}, {"frequency_cm-1": 69, "symmetry": "Bg", "relative_intensity": null, "raman_active": true, "kinetic_energy": "Cl 62%, Pb 35%"}, {"frequency_cm-1": 69, "symmetry": "Ag", "relative_intensity": null, "raman_active": true, "kinetic_energy": "Pb 68%, Cl 22%"}, {"frequency_cm-1": 71, "symmetry": "Bu (⊥ b)", "relative_intensity": 22, "raman_active": false, "kinetic_energy": "Pb 51%, Cl 42%"}, {"frequency_cm-1": 72, "symmetry": "Bg", "relative_intensity": null, "raman_active": true, "kinetic_energy": "Cl 47%, Pb 37%, Tl 16%"}, {"frequency_cm-1": 73, "symmetry": "Au (∥ b)", "relative_intensity": 31, "raman_active": false, "kinetic_energy": "Cl 79%, Pb 18%"}, {"frequency_cm-1": 78, "symmetry": "Ag", "relative_intensity": null, "raman_active": true, "kinetic_energy": "Pb 61%, Cl 37%"}, {"frequency_cm-1": 81, "symmetry": "Bu (⊥ b)", "relative_intensity": 100, "raman_active": false, "kinetic_energy": "Cl 60%, Pb 39%"}, {"frequency_cm-1": 81, "symmetry": "Bg", "relative_intensity": null, "raman_active": true, "kinetic_energy": "Cl 68%, Pb 30%"}, {"frequency_cm-1": 84, "symmetry": "Au (∥ b)", "relative_intensity": 12, "raman_active": false, "kinetic_energy": "Cl 85%"}, {"frequency_cm-1": 85, "symmetry": "Bu (⊥ b)", "relative_intensity": 14, "raman_active": false, "kinetic_energy": "Cl 70%, Pb 22%"}, {"frequency_cm-1": 87, "symmetry": "Ag", "relative_intensity": null, "raman_active": true, "kinetic_energy": "Cl 63%, Pb 36%"}, {"frequency_cm-1": 92, "symmetry": "Bg", "relative_intensity": null, "raman_active": true, "kinetic_energy": "Pb 52%, Cl 44%"}, {"frequency_cm-1": 92, "symmetry": "Au (∥ b)", "relative_intensity": 72, "raman_active": false, "kinetic_energy": "Cl 86%"}, {"frequency_cm-1": 92, "symmetry": "Bu (⊥ b)", "relative_intensity": 27, "raman_active": false, "kinetic_energy": "Cl 95%"}, {"frequency_cm-1": 97, "symmetry": "Bu (⊥ b)", "relative_intensity": 53, "raman_active": false, "kinetic_energy": "Cl 81%, Pb 17%"}, {"frequency_cm-1": 98, "symmetry": "Bg", "relative_intensity": null, "raman_active": true, "kinetic_energy": "Cl 81%, Pb 19%"}, {"frequency_cm-1": 100, "symmetry": "Ag", "relative_intensity": null, "raman_active": true, "kinetic_energy": "Cl 93%"}, {"frequency_cm-1": 109, "symmetry": "Au (∥ b)", "relative_intensity": 0, "raman_active": false, "kinetic_energy": "Cl 89%"}, {"frequency_cm-1": 111, "symmetry": "Bu (⊥ b)", "relative_intensity": 12, "raman_active": false, "kinetic_energy": "Cl 81%, Pb 19%"}, {"frequency_cm-1": 111, "symmetry": "Au (∥ b)", "relative_intensity": 2, "raman_active": false, "kinetic_energy": "Cl 100%"}, {"frequency_cm-1": 112, "symmetry": "Ag", "relative_intensity": null, "raman_active": true, "kinetic_energy": "Cl 96%"}, {"frequency_cm-1": 116, "symmetry": "Bg", "relative_intensity": null, "raman_active": true, "kinetic_energy": "Cl 94%"}, {"frequency_cm-1": 117, "symmetry": "Ag", "relative_intensity": null, "raman_active": true, "kinetic_energy": "Cl 95%"}, {"frequency_cm-1": 117, "symmetry": "Bu (⊥ b)", "relative_intensity": 80, "raman_active": false, "kinetic_energy": "Cl 84%, Pb 15%"}, {"frequency_cm-1": 123, "symmetry": "Bg", "relative_intensity": null, "raman_active": true, "kinetic_energy": "Cl 84%, Pb 16%"}, {"frequency_cm-1": 124, "symmetry": "Au (∥ b)", "relative_intensity": 2, "raman_active": false, "kinetic_energy": "Cl 94%"}, {"frequency_cm-1": 128, "symmetry": "Bu (⊥ b)", "relative_intensity": 3, "raman_active": false, "kinetic_energy": "Cl 92%"}, {"frequency_cm-1": 130, "symmetry": "Bg", "relative_intensity": null, "raman_active": true, "kinetic_energy": "Cl 93%"}, {"frequency_cm-1": 131, "symmetry": "Ag", "relative_intensity": null, "raman_active": true, "kinetic_energy": "Cl 98%"}, {"frequency_cm-1": 131, "symmetry": "Ag", "relative_intensity": null, "raman_active": true, "kinetic_energy": "Cl 99%"}, {"frequency_cm-1": 132, "symmetry": "Bg", "relative_intensity": null, "raman_active": true, "kinetic_energy": "Cl 88%"}, {"frequency_cm-1": 134, "symmetry": "Au (∥ b)", "relative_intensity": 9, "raman_active": false, "kinetic_energy": "Cl 93%"}, {"frequency_cm-1": 137, "symmetry": "Ag", "relative_intensity": null, "raman_active": true, "kinetic_energy": "Cl 96%"}, {"frequency_cm-1": 138, "symmetry": "Au (∥ b)", "relative_intensity": 6, "raman_active": false, "kinetic_energy": "Cl 96%"}, {"frequency_cm-1": 141, "symmetry": "Au (∥ b)", "relative_intensity": 5, "raman_active": false, "kinetic_energy": "Cl 98%"}, {"frequency_cm-1": 143, "symmetry": "Bu (⊥ b)", "relative_intensity": 1, "raman_active": false, "kinetic_energy": "Cl 98%"}, {"frequency_cm-1": 144, "symmetry": "Bu (⊥ b)", "relative_intensity": 6, "raman_active": false, "kinetic_energy": "Cl 94%"}, {"frequency_cm-1": 145, "symmetry": "Ag", "relative_intensity": null, "raman_active": true, "kinetic_energy": "Cl 98%"}, {"frequency_cm-1": 147, "symmetry": "Bg", "relative_intensity": null, "raman_active": true, "kinetic_energy": "Cl 95%"}, {"frequency_cm-1": 148, "symmetry": "Ag", "relative_intensity": null, "raman_active": true, "kinetic_energy": "Cl 97%"}, {"frequency_cm-1": 151, "symmetry": "Bu (⊥ b)", "relative_intensity": 2, "raman_active": false, "kinetic_energy": "Cl 97%"}, {"frequency_cm-1": 151, "symmetry": "Bg", "relative_intensity": null, "raman_active": true, "kinetic_energy": "Cl 96%"}, {"frequency_cm-1": 152, "symmetry": "Au (∥ b)", "relative_intensity": 1, "raman_active": false, "kinetic_energy": "Cl 98%"}, {"frequency_cm-1": 157, "symmetry": "Ag", "relative_intensity": null, "raman_active": true, "kinetic_energy": "Cl 98%"}, {"frequency_cm-1": 157, "symmetry": "Bu (⊥ b)", "relative_intensity": 2, "raman_active": false, "kinetic_energy": "Cl 94%"}, {"frequency_cm-1": 158, "symmetry": "Bg", "relative_intensity": null, "raman_active": true, "kinetic_energy": "Cl 98%"}, {"frequency_cm-1": 159, "symmetry": "Au (∥ b)", "relative_intensity": 2, "raman_active": false, "kinetic_energy": "Cl 99%"}, {"frequency_cm-1": 161, "symmetry": "Bu (⊥ b)", "relative_intensity": 3, "raman_active": false, "kinetic_energy": "Cl 98%"}, {"frequency_cm-1": 163, "symmetry": "Ag", "relative_intensity": null, "raman_active": true, "kinetic_energy": "Cl 99%"}, {"frequency_cm-1": 166, "symmetry": "Bg", "relative_intensity": null, "raman_active": true, "kinetic_energy": "Cl 98%"}, {"frequency_cm-1": 167, "symmetry": "Au (∥ b)", "relative_intensity": 0, "raman_active": false, "kinetic_energy": "Cl 98%"}, {"frequency_cm-1": 173, "symmetry": "Au (∥ b)", "relative_intensity": 0, "raman_active": false, "kinetic_energy": "Cl 96%"}, {"frequency_cm-1": 177, "symmetry": "Bg", "relative_intensity": null, "raman_active": true, "kinetic_energy": "Cl 97%"}, {"frequency_cm-1": 177, "symmetry": "Bu (⊥ b)", "relative_intensity": 2, "raman_active": false, "kinetic_energy": "Cl 98%"}, {"frequency_cm-1": 178, "symmetry": "Ag", "relative_intensity": null, "raman_active": true, "kinetic_energy": "Cl 96%"}, {"frequency_cm-1": 186, "symmetry": "Bg", "relative_intensity": null, "raman_active": true, "kinetic_energy": "Cl 98%"}, {"frequency_cm-1": 198, "symmetry": "Bg", "relative_intensity": null, "raman_active": true, "kinetic_energy": "Cl 96%"}, {"frequency_cm-1": 199, "symmetry": "Ag", "relative_intensity": null, "raman_active": true, "kinetic_energy": "Cl 97%"}, {"frequency_cm-1": 203, "symmetry": "Bu (⊥ b)", "relative_intensity": 0, "raman_active": false, "kinetic_energy": "Cl 98%"}, {"frequency_cm-1": 204, "symmetry": "Bg", "relative_intensity": null, "raman_active": true, "kinetic_energy": "Cl 99%"}, {"frequency_cm-1": 209, "symmetry": "Bu (⊥ b)", "relative_intensity": 0, "raman_active": false, "kinetic_energy": "Cl 99%"}, {"frequency_cm-1": 213, "symmetry": "Au (∥ b)", "relative_intensity": 0, "raman_active": false, "kinetic_energy": "Cl 95%"}, {"frequency_cm-1": 216, "symmetry": "Au (∥ b)", "relative_intensity": 9, "raman_active": false, "kinetic_energy": "Cl 97%"}, {"frequency_cm-1": 219, "symmetry": "Ag", "relative_intensity": null, "raman_active": true, "kinetic_energy": "Cl 99%"}]}, "ground_state": {"method": "r²SCAN+rVV10", "program": "dft", "energy_above_hull_meV_per_atom": 0, "magnetic_order": "none"}, "notes_on_the_results": {"notes": ["The Born charges, as means over directions and each element's atoms, are 2.01 for Tl, 3.56 for Pb and −1.83 for Cl. A line's dipole needn't follow from the mean Born charges, since their principal values run from −2.41 to −1.18 for Cl.", "The remaining notes are on the crystal's structure and ground state.", "The ground state's band edges weren't searched for again with spin–orbit coupling, so its gap with that may be too wide."]}, "run_times": {"this_property": ["r²SCAN+rVV10 finite-difference Γ-point phonons with their ground state (32 atoms, 18 k-points): 18 min on 16 vCPUs (Intel Xeon).", "r²SCAN DFPT permittivity and Born charges with their ground state (32 atoms, 18 k-points, further k-points of its own for the field's response): 40 s on 16 vCPUs (AMD EPYC).", "Together these used 5.1 vCPU-hours."]}}